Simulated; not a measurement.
{"formula": "Mn2CoInN", "space_group": "P4/mmm", "property": "orbital make-up of the electronic states", "method": {"name": "r²SCAN, with Löwdin's projections of the states", "program": "our DFT code", "known_error": "In our tests on 61 crystals, our DFT code and VASP agreed within 0.05 eV on a centre and 1 point on a share nine times in ten, but another choice of orbitals often changes a share by 10 to 60% of itself, and typically moves a centre by 0.1 eV, or by 0.3 for an early metal's d and 0.7 for a metal's p."}, "notes": ["Our DFT code projects the states on free atoms' orbitals, made orthogonal by Löwdin's method, and our own script averages over energy, so counts and shares are approximate.", "A shell's centre is the mean energy of the middle 80% of its filled states, over all its element's atoms, and its marks are the means around their 10% and 90% points. Its count includes its share of the bonds, so a formally empty shell has one too.", "What a shell has below the lowest energy that is counted, as in the 2s bands of N, O and F, is left out, so its count can be short.", "Energies are from the Fermi level, and states are counted down to −12 eV, or −17 for In 5s. A shell may have gaps between its marks, so its centre is a mean and needn't be a level. Weight in a distant band can pull a mark far out, and the centre too.", "Densities of states are of both spins, and are converged to about 5%, except beside narrow peaks and in dips. Those at the Fermi level are averaged over about 0.1 eV, so beside a steep edge they take in its tail.", "The rest of the states lies in shells that aren't named, such as most elements' outer s, or in no orbital, as between the atoms. Most metals' empty p shells aren't projected on, so their neighbours' counts and shares take in part of that weight.", "These states are calculated without spin–orbit coupling, which would split In 5p.", "The remaining notes are on the crystal's structure and ground state.", "r²SCAN can give a metal moments that are too large, or that the real one lacks, and can choose the wrong order.", "r²SCAN's large moments on Mn made several metals' volumes over 5% too large in our tests."], "caution": "The crystal's structure or ground state is in some doubt; see the notes after the results.", "structure": {"cell": {"a": 3.99, "c": 4.022}, "sites": [["Mn", "2e", 0, 0.5, 0.5], ["Co", "1a", 0, 0, 0], ["In", "1c", 0.5, 0.5, 0], ["N", "1b", 0, 0, 0.5]], "relaxed_in": "r²SCAN", "starting_structure": "a calculated one from the Alexandria database"}, "values": {"filled_shells": {"Mn 3d": {"electrons_per_atom": 5.6, "centre_eV": -2.89, "lower_mark_eV": -5.5, "upper_mark_eV": -0.8}, "Co 3d": {"electrons_per_atom": 7.8, "centre_eV": -1.9, "lower_mark_eV": -4.3, "upper_mark_eV": -0.5}, "In 5s": {"electrons_per_atom": 1.3, "centre_eV": -6.75, "lower_mark_eV": -8.6, "upper_mark_eV": -2.3}, "In 5p": {"electrons_per_atom": 2.6, "centre_eV": -3.34, "lower_mark_eV": -6.7, "upper_mark_eV": -0.9}, "N 2p": {"electrons_per_atom": 4.3, "centre_eV": -5.88, "lower_mark_eV": -7.7, "upper_mark_eV": -2.4}}, "states_at_the_fermi_level_per_eV_per_atom": 0.3, "mean_states_per_eV_per_atom_in_ranges_from_the_fermi_level": {"−1.5 to 0 eV": 0.91, "−0.3 to 0 eV": 0.59, "0 to 0.3 eV": 0.29, "0 to 1.5 eV": 0.47}, "shares_at_the_fermi_level_percent": {"Mn 3d": 42, "Co 3d": 35, "In 5p": 10, "N 2p": 6, "In 5s": 1, "the rest": 6}, "states_at_the_fermi_level_per_eV_per_atom_of_its_element": {"Mn 3d": 0.31, "Co 3d": 0.52, "In 5s": 0.017, "In 5p": 0.15, "N 2p": 0.083}}, "ground_state": {"method": "r²SCAN", "program": "our DFT code", "energy_above_hull_meV_per_atom": 140, "magnetic_order": "antiferromagnetic"}, "notes_on_the_results": {"notes": ["Within 1.5 eV of the Fermi level the density of states, per eV and atom and averaged over about 0.1 eV, is highest (1.26) at −1.40 eV. It stays above half of that from −1.63 to −0.68 eV, which reaches beyond those 1.5 eV. Within 1.5 eV of the Fermi level it is lowest (0.27) at +0.05 eV.", "The remaining notes are on the crystal's structure and ground state.", "In its magnetic order, a distortion strains the crystal by up to 2.8%, which is averaged out in the structure that is given."]}, "run_times": {"this_property": ["Our DFT code, r²SCAN single point with density of states (10 atoms, 8×8×8 k-mesh, 14×14×14 k-mesh for the density of states, spin-polarised): 3.3 min on 16 vCPUs (Intel Xeon)."]}}